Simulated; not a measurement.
{"material": "amorphous Hf₆₄La₃₆ oxynitride with 28% N", "family": "amorphous high-κ oxides", "design": {"base": "La", "second": "Hf", "second_percent": 64, "third": null, "third_percent": 0, "fourth": null, "fourth_percent": 0, "nitrogen": 28}, "nominal_atomic_percent": {"Hf": 24.65, "La": 13.86, "N": 17.22, "O": 44.27}, "method": "One cell of this glass, which learned potentials quenched from the melt and DFT then relaxed. One cell's values scatter about the glass's. Springs kept the hot anions from pairing. So fast a quench leaves more disorder than a real glass has, and the composition may really crystallise or unmix. VASP then calculated the cells in r²SCAN+rVV10 at one k-point, without spin. A learned potential proposes how the ions follow a strain or a field, and directions in which it slides are pinned. That can leave one cell's modulus a fifth too high. The moduli are Voigt's averages, an upper bound. Neighbours are counted within 1.32 times the cation's usual distance to its three nearest anions, and their means are over the cations. The mean bond length averages each kind of bond's median. The formation energy is from the elements' crystals and molecules, with no correction. The electrons' responses are plain r²SCAN's. The spectrum is of independent electrons on a finer mesh, with the empty bands raised by HSE06's shift. Tauc's line is fitted where α is 30,000 to 200,000 per cm, and no gap is given where it ends well below the cells' lowest transitions. The index is at 633 nm, from ε∞ in a finite field, with that spectrum's dispersion.", "check_against_measurements": {"summary": "Against measurements on dense films and bulk glasses of oxides and oxynitrides, this method's mean error, and its root-mean-square error in a change, were: density 1% low and 5% (45 cases); Young's modulus 18% low and 21% (29 cases); index 1% high and 3% (34 cases); dielectric constant κ 3% low and 37% (76 cases); Tauc gap 13% low and 23% (31 cases, and 1 with no value). Over amorphous materials of all sorts, they were 1% high and 2% for 50 bond lengths, and 1% high and 13% for 53 coordination numbers. No formation energy or thermal conductivity was compared.", "properties": {"density": {"bar": "met", "least_change_taken_as_resolved": "12%"}, "Young's modulus": {"bar": "missed, with an error in a change of 21% (23% among films), against a bar of 11% and 64% for predicting no change", "least_change_taken_as_resolved": "26%"}, "refractive index": {"bar": "missed, with an error in a change of 4.1% among films, against a bar of 3.5% and 19% for predicting no change", "least_change_taken_as_resolved": "7%"}, "dielectric constant κ": {"bar": "missed, with an error in a change of 37% (45% among films), against a bar of 15% and 90% for predicting no change", "least_change_taken_as_resolved": "57%"}, "Tauc gap": {"bar": "missed, with an error in a change of 23%, against a bar of 9% and 39% for predicting no change", "least_change_taken_as_resolved": "26%"}, "mean bond length": {"bar": "missed, with an error in a change of 2.7% among films, against a bar of 2% and 22% for predicting no change", "least_change_taken_as_resolved": "4%"}, "mean coordination number": {"bar": "missed, with an error in a change of 13% (15% among films), against a bar of 10% and 69% for predicting no change", "least_change_taken_as_resolved": "17%"}}}, "known_limit": "In the comparison with measurements, five of nine films with much La or Zr had a calculated κ of 1.6 to 1.8 times the measured one, though two of LaLuO₃ had a third too little. So a rise in κ that comes from adding either may not be real.", "atoms_in_the_cell": {"Hf": 25, "La": 13, "N": 17, "O": 44}, "density_g_per_cm3": 8.42, "youngs_modulus_gpa": 108.312, "mean_coordination": 6.079, "mean_bond_length_angstrom": 2.269, "formation_energy_ev_per_atom": -3.154, "static_dielectric_constant": 26.457, "refractive_index": 2.273, "tauc_gap_ev": 3.664, "bulk_modulus_gpa": 108.721, "shear_modulus_gpa": 40.598, "electronic_dielectric_constant": 4.919, "hse06_gap_between_levels_at_gamma_ev": 3.737, "failures": [], "structure_from_the_learned_potential": {"cubic_cell_side_angstrom": 11.264, "positions_angstrom": {"Hf": [[7.122, 2.482, 2.448], [3.344, 7.07, 11.101], [8.002, 0.684, 4.8], [7.045, 10.991, 0.764], [4.716, 0.116, 4.325], [6.715, 3.644, 5.532], [3.398, 6.641, 7.783], [4.578, 9.73, 9.584], [1.189, 5.834, 5.589], [2.962, 0.177, 7.464], [3.276, 6.204, 3.367], [3.739, 3.222, 4.137], [7.664, 8.863, 8.547], [7.331, 2.578, 10.641], [6.663, 0.434, 7.959], [9.337, 11.063, 9.469], [2.021, 8.942, 5.444], [1.175, 8.689, 2.106], [10.179, 6.616, 3.317], [5.033, 8.58, 1.924], [1.209, 2.054, 9.666], [8.959, 4.74, 0.899], [6.433, 5.878, 2.657], [10.121, 3.501, 4.18], [8.732, 6.034, 6.097]], "La": [[1.183, 3.767, 1.753], [9.508, 3.26, 7.879], [10.027, 9.267, 6.266], [1.121, 9.529, 9.681], [10.452, 0.571, 1.699], [8.922, 8.206, 0.353], [4.485, 4.069, 0.62], [0.133, 5.982, 9.351], [3.895, 3.275, 8.126], [0.757, 0.974, 5.312], [6.724, 5.597, 9.077], [5.636, 8.218, 5.79], [3.07, 0.593, 0.819]], "N": [[2.017, 1.901, 7.738], [8.36, 10.628, 7.559], [1.312, 10.297, 6.828], [10.345, 4.659, 2.403], [3.028, 11.027, 9.493], [10.434, 5.325, 5.096], [6.395, 10.907, 10.0], [4.802, 4.749, 3.244], [9.727, 9.021, 9.279], [8.946, 10.832, 0.201], [3.13, 7.07, 5.568], [5.099, 6.691, 1.06], [8.22, 2.791, 4.159], [7.619, 4.507, 7.083], [6.909, 4.26, 1.337], [2.164, 4.541, 4.2], [3.145, 8.158, 9.068]], "O": [[7.294, 5.469, 4.592], [5.765, 3.447, 9.78], [10.584, 2.587, 5.965], [1.182, 10.368, 0.976], [0.09, 3.668, 9.517], [2.985, 2.672, 10.448], [5.515, 7.542, 3.605], [1.852, 5.323, 7.478], [7.116, 7.672, 10.027], [1.191, 9.847, 3.858], [7.806, 0.508, 2.682], [9.165, 7.646, 4.75], [5.315, 6.521, 7.466], [0.865, 1.746, 0.502], [5.653, 1.941, 3.903], [10.471, 8.338, 2.146], [0.981, 6.942, 3.546], [8.133, 1.593, 9.086], [8.42, 4.157, 10.134], [8.386, 6.462, 2.037], [7.851, 7.657, 7.029], [9.886, 5.715, 7.816], [6.473, 10.623, 5.013], [9.784, 11.153, 4.853], [11.176, 0.47, 9.409], [4.075, 9.125, 0.174], [6.897, 9.162, 1.435], [3.087, 8.141, 2.553], [4.574, 10.664, 2.493], [3.724, 5.581, 9.718], [1.419, 7.755, 0.101], [2.654, 5.577, 1.294], [3.853, 9.976, 5.59], [0.092, 2.134, 3.296], [7.301, 1.777, 6.422], [4.737, 3.643, 5.94], [8.781, 2.503, 1.006], [0.551, 7.696, 6.261], [6.067, 1.62, 0.818], [4.802, 1.09, 7.465], [3.139, 1.288, 4.854], [9.939, 6.131, 11.067], [5.759, 9.604, 7.839], [3.27, 2.529, 2.184]]}}, "structure_relaxed_by_dft": {"cubic_cell_side_angstrom": 11.245, "positions_angstrom": {"Hf": [[7.088, 2.459, 2.433], [3.335, 7.059, 11.105], [8.009, 0.677, 4.8], [7.068, 10.952, 0.768], [4.714, 0.115, 4.356], [6.694, 3.656, 5.505], [3.346, 6.65, 7.753], [4.56, 9.707, 9.551], [1.159, 5.816, 5.568], [2.95, 0.194, 7.444], [3.281, 6.182, 3.361], [3.72, 3.21, 4.145], [7.617, 8.879, 8.55], [7.295, 2.592, 10.622], [6.668, 0.439, 7.872], [9.287, 11.066, 9.481], [2.022, 8.928, 5.373], [1.179, 8.646, 2.097], [10.143, 6.638, 3.305], [5.038, 8.593, 1.923], [1.206, 2.038, 9.686], [8.944, 4.724, 0.894], [6.421, 5.876, 2.634], [10.094, 3.508, 4.149], [8.723, 6.042, 6.094]], "La": [[1.172, 3.714, 1.709], [9.522, 3.243, 7.901], [10.045, 9.281, 6.276], [1.096, 9.532, 9.703], [10.491, 0.415, 1.845], [8.915, 8.186, 0.342], [4.462, 4.078, 0.61], [0.153, 5.993, 9.352], [3.854, 3.326, 8.123], [0.757, 1.005, 5.312], [6.781, 5.597, 9.005], [5.625, 8.156, 5.775], [3.1, 0.588, 0.818]], "N": [[1.994, 1.912, 7.73], [8.354, 10.605, 7.468], [1.307, 10.293, 6.762], [10.349, 4.669, 2.388], [3.024, 11.03, 9.497], [10.404, 5.343, 5.052], [6.51, 10.778, 9.952], [4.802, 4.733, 3.264], [9.707, 9.043, 9.261], [8.991, 10.823, 0.246], [3.141, 7.06, 5.552], [5.082, 6.677, 1.051], [8.192, 2.792, 4.134], [7.657, 4.473, 7.052], [6.876, 4.25, 1.318], [2.147, 4.54, 4.169], [3.143, 8.176, 9.064]], "O": [[7.267, 5.494, 4.607], [5.744, 3.492, 9.757], [10.534, 2.612, 5.948], [1.195, 10.311, 0.949], [0.127, 3.682, 9.589], [2.984, 2.661, 10.464], [5.507, 7.531, 3.581], [1.863, 5.27, 7.43], [7.132, 7.637, 10.008], [1.186, 9.889, 3.798], [7.787, 0.493, 2.693], [9.155, 7.666, 4.765], [5.245, 6.435, 7.462], [0.877, 1.661, 0.514], [5.64, 1.933, 3.912], [10.44, 8.367, 2.144], [0.969, 6.994, 3.586], [8.083, 1.595, 9.06], [8.417, 4.145, 10.11], [8.379, 6.438, 2.036], [7.776, 7.601, 7.072], [9.887, 5.706, 7.798], [6.464, 10.623, 5.069], [9.81, 11.141, 4.76], [11.1, 0.525, 9.342], [4.095, 9.127, 0.17], [6.915, 9.125, 1.435], [3.088, 8.126, 2.539], [4.602, 10.641, 2.518], [3.587, 5.573, 9.712], [1.397, 7.732, 0.109], [2.642, 5.574, 1.32], [3.844, 9.928, 5.566], [0.087, 2.138, 3.272], [7.295, 1.798, 6.395], [4.72, 3.635, 5.953], [8.727, 2.499, 0.999], [0.589, 7.682, 6.295], [6.042, 1.584, 0.785], [4.789, 1.076, 7.431], [3.132, 1.276, 4.897], [9.931, 6.121, 11.047], [5.728, 9.57, 7.8], [3.263, 2.512, 2.197]]}}, "run_times": ["melt and quench on the learned potential PET-MAD-S 1.6, 6 runs (99 to 104 atoms): 4,141 to 6,864 s each on 4 vCPUs (AMD EPYC, Intel Xeon).", "r²SCAN+rVV10 relaxation in VASP, 6 runs (99 to 104 atoms): 652 to 3,000 s each on 16 vCPUs (AMD EPYC, Intel Xeon).", "r²SCAN response to a field in VASP, 4 runs (99 to 104 atoms): 2,577 to 4,307 s each on 16 vCPUs (AMD EPYC, Intel Xeon).", "r²SCAN+rVV10 force constants in VASP, 4 runs (99 to 104 atoms): 826 to 1,450 s each on 16 vCPUs (AMD EPYC).", "r²SCAN+rVV10 elastic constants in VASP, 6 runs (99 to 104 atoms): 1,411 to 3,873 s each on 16 vCPUs (AMD EPYC, Intel Xeon).", "HSE06 levels in VASP, 4 runs (99 to 104 atoms): 346 to 534 s each on 16 vCPUs (AMD EPYC, Intel Xeon).", "r²SCAN optical spectrum in VASP, 4 runs (99 to 104 atoms): 839 to 1,991 s each on 16 vCPUs (AMD EPYC, Intel Xeon)."]}